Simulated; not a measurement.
{"formula": "SrMgAgAu2", "space_group": "I-4m2", "property": "Mössbauer parameters", "of": {"nucleus": "197Au"}, "method": {"name": "r²SCAN", "program": "dft", "known_error": "Those of linear gold(I) were 11 to 38% too small, and those of square-planar gold(III) up to 1.9 mm/s off, most of all where the measured one is near zero."}, "notes": ["Spin–orbit coupling is left out, which can move the gradients at and beside Au. In our tests it moved some heavy elements' by next to nothing, and Bi's in Bi₂Se₃ by over half.", "The line was fitted to shifts from −1.47 to +2.45 mm/s, so one outside that range may be further off."], "values": {"sites": {"Au": {"isomer_shift_mm_per_s": null, "quadrupole_splitting_mm_per_s": -2.66, "Vzz_1e21_V_per_m2": -24.6, "asymmetry": 0.35, "Vzz_axis": "along c (towards a neighbouring Au)"}}}, "structure": {"cell": {"a": 4.197, "c": 13.032}, "sites": [["Sr", "2a", 0, 0, 0], ["Mg", "2c", 0, 0.5, 0.25], ["Ag", "2d", 0, 0.5, 0.75], ["Au", "4e", 0, 0, 0.3931]], "relaxed_in": "r²SCAN", "starting_structure": "a calculated one from the Alexandria database"}, "ground_state": {"method": "r²SCAN", "program": "dft", "energy_above_hull_meV_per_atom": 25, "magnetic_order": "none"}, "notes_on_the_results": {"notes": ["The parameters are for atoms at rest. Velocities are for the γ ray of 77.3 keV. The splitting has the sign of eQVzz, for the ground level's tabulated quadrupole moment Q of +547 mb (Stone, IAEA, INDC(NDS)-0833, 2021).", "At Au the isomer shift comes out as +5.44 mm/s.", "By Löwdin's projections in the DFT code, Au's d orbitals hold 9.76 electrons, and dxy + dx²−y² − (dxz + dyz)/2 − dz² is +0.01, with z along the axis of Vzz. These counts move charge from anions to cations, so they compare only between sites with like neighbours, and to about 0.03 electron. A positive imbalance makes Vzz more positive, but uneven p orbitals, which aren't counted, often outweigh it.", "The isomer shift is against a source in Pt, from the density at the nucleus by a straight line that is fitted to the measured shifts of 12 sites. It misses those by nearly a fifth of their range, so the shift isn't given as a value."]}, "run_times": {"this_property": ["r²SCAN single point with electric field gradients (5 atoms, 4,000 k-points): 65 s on 4 vCPUs (Intel Xeon).", "r²SCAN single point with electric field gradients on a coarser k-mesh as a check (5 atoms, 1,728 k-points): 35 s on 4 vCPUs (Intel Xeon).", "r²SCAN single point (5 atoms, 800 k-points): 25 s on 4 vCPUs (AMD EPYC).", "Together these used 8.3 vCPU-minutes."]}}